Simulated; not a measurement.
{"fragment": "SiHCl2", "formula": "SiHCl2", "covered_by": "N(CH3)2*, 6 in the cell, or 3.9 a nm²", "face": "NbSi₂(10-12)", "about": "Part of a network of reactions for the thermal atomic layer deposition of NbSi2 on itself. The slab was cut from the crystal at rev-vdW-DF2's lattice (a = 4.810, c = 6.607 Å), and is 7.6 Å thick, with its lowest 52% of atoms held and Si outermost. In rev-vdW-DF2 it had the lowest surface energy, by only 1 to 3%, of 24 endings of 6 low-index faces that aren't polar, each in its smallest cell, at chemical potentials midway between those of the film's equilibria with its two neighbouring solids. In rev-vdW-DF2's tests of this slab with Cl, CO and an adatom, a finer k-mesh than the energies' moved an energy of adsorption by up to 0.006 eV (0.5%), a wider cell (where the site was the same) by 0.01 eV (1.0%), and more held layers by 0.03 eV (2.5%), where the percentages are of those energies' mean size.", "method": "Plane-wave PAW DFT in our DFT code. rev-vdW-DF2 made the structures and vibrations, from starts that learned potentials proposed, and r²SCAN+rVV10, optB88-vdW and RPBE are single points on those structures. optB88-vdW is close kin to rev-vdW-DF2, so their agreement shows little. RPBE has no dispersion, so it binds large fragments too weakly, to the slab and to each other. A star marks what is adsorbed. Energies are electronic, with no zero-point energy unless they say so. PET-MAD ran with D3 dispersion. The slab is Nb27Si60, with its lowest 45 atoms held, in a cell of 1.53 nm² by 25 Å, with a dipole correction. Its k-mesh is 2×2 shifted for structures and 3×3 shifted for energies, which are extrapolated from a Gaussian smearing of 0.2 eV. Each energy had a search for lower electronic states. rev-vdW-DF2's also tested for a magnet, and the other methods have spin only where it found one. In a bond or a structure the slab's atoms are marked (s) and the layer's (l), and z is from the slab's highest atom under the layer alone. Atoms count as bonded within 1.22 times the sum of their covalent radii plus 0.1 Å, and hollows of different stacking aren't told apart. Wavenumbers are with the slab held still, so by the reduced mass the stretch of a bond to one of its atoms is too low, by up to about half where that atom is much the lighter. The layer is held still too, so the stretch of a heavy atom's bond to one of its light atoms can be several times too low. The layer's copies are spectators, and whatever the equation names is added to them. Every structure has that same count, which stay whole on the slab but are arranged anew, and its energy is taken against the layer alone, as its own search arranged it, which needn't be the lowest way. What is added can squeeze the spectators into the rest of a small cell, which can cost more than on a wide face at this coverage. Only a metal atom that is added, bare or in a complex, may bond to spectators, and not if one of its ligands is their like. Any other bond to one counts as another species, and so as another step. Whether such a layer would form, or last at a process's temperature, isn't tested here.", "the_layer_alone_in_rev-vdW-DF2": {"copies_by_their_bonds": {"N to 1 Nb and 1 Si": 3, "N to 1 Si": 3}}, "known_errors": ["Against 9 binding energies of H, O and small molecules on Ru, Rh and Ir, derived from measurements, the mean absolute error was 0.33 eV (29% of the mean size) in rev-vdW-DF2, 0.49 (43%) in r²SCAN+rVV10, 0.33 (29%) in optB88-vdW and 0.29 (25%) in RPBE. In rev-vdW-DF2, all of them were too strong. RPBE's error is mostly that of NH₃ and two alkanes, which it binds too weakly or not at all. In rev-vdW-DF2, 7 differences between them of over 0.2 eV (0.61 on average) were 25% off, and 100% had the right sign. So rev-vdW-DF2 missed our pass mark (0.2 eV and 25%, with differences under 50% off and 85% right in sign). Trends between faces are barely tested. No measured case had a halogen, a precursor or a large ligand, or was on Mo or a compound.", "That check is of clean faces. Among spectators only two values were checked, water's binding among O on Ru and CO's barrier to burning among O on Rh (with 0.44 of a layer, against the measured 0.5), and the mean absolute error was 0.18 eV (20% of the mean size) in rev-vdW-DF2, 0.33 (37%) in r²SCAN+rVV10, 0.18 (21%) in optB88-vdW and 0.27 (30%) in RPBE. These are too few for a pass.", "A lower arrangement may exist. A fragment that is no step's reactant has seldom had such a start.", "Of 161 random states and tops on covered faces, a search twice as long from another seed found one lower by over 0.1 eV for 29 (18%), by 1.12 eV at most, and only a higher one for 25. It found one for 1 of the 2 that had none.", "In 14 random cases with no spin in the narrower cells, VASP's r²SCAN+rVV10 gave the saddles' heights over their two ends within 0.008 eV of this program's on average (1.0% of their mean size), and 0.04 eV at worst."], "search": "The learned potential PET-MAD relaxed 62 starts, and then 32 changes to the lowest. Some were set aside, as it broke up (12 starts); it bonded to a spectator (1 start). Another learned potential relaxed the lowest again. DFT relaxed 5 of the proposed structures.", "reaction": "2 HCl(g) + SiH4(g) → SiHCl2* + 2.5 H2(g)", "its_energy_eV": {"covered": {"rev-vdW-DF2": -1.7, "r²SCAN+rVV10": -1.75, "optB88-vdW": -1.78, "RPBE": -0.02, "range": "1.76 eV, 134% of their mean size (0.08 eV without RPBE)", "signs": "too near zero to tell"}, "clean": {"rev-vdW-DF2": -2.49, "r²SCAN+rVV10": -2.58, "optB88-vdW": -2.51, "RPBE": -1.56}}, "rise_from_the_clean_face_eV": {"rev-vdW-DF2": 0.79, "r²SCAN+rVV10": 0.83, "optB88-vdW": 0.73, "RPBE": 1.54, "range": "0.81 eV, 83% of their mean size (0.10 eV without RPBE)", "signs": "agree"}, "in_rev-vdW-DF2": {"bonded": "Si to 1 Nb and 1 Si", "bonded_on_the_clean_face": "Si to 1 Nb and 1 Si; H to 1 Nb", "bonds_to_the_slab_Å": {"Si2–Nb(s)": [2.63], "Si2–Si(s)": [2.91]}, "own_bonds_Å": {"Cl1–Si2": 2.15, "Si2–H3": 1.5, "Si2–Cl4": 2.17}, "bader_charge_e": -0.59, "bader_charges_e": {"Cl1": -0.75, "Si2": 1.56, "H3": -0.65, "Cl4": -0.75}, "work_function_eV": {"the_layer_alone": 3.46, "with_it": 3.95}, "wavenumbers_cm-1": "60 90 106 120 130 203 260 399 426 783 871 2105", "to_the_nearest_spectators_Å": ["Cl1–H(l) 2.50", "Cl4–H(l) 2.63", "Cl1–H(l) 2.83"], "structure_Å": "Cl1 0.00 0.00 2.09; Si2 -0.14 -1.97 1.23; H3 -1.50 -2.24 1.80; Cl4 0.95 -3.06 2.76; Nb(s) 0.39 -2.28 -1.32; Si(s) -1.96 -3.30 -0.61; H(l) -0.11 2.32 3.01; H(l) 2.74 -1.14 2.61; H(l) -2.59 -0.62 3.05"}, "notes_on_the_results": {"doubts": ["SiHCl2*, with the layer, moves an atom of the slab by about 0.76 Å, so it doesn't simply lie on the face as that was cut."]}, "run_times": ["a search for a fragment's layers with the learned potential PET-MAD (195 atoms): 8,173 s on 16 vCPUs (AMD EPYC).", "anneals by molecular dynamics, and relaxations with a learned potential, and not DFT (141 atoms): 118 s on one shared H100.", "relaxations with a learned potential, and not DFT, 2 runs (141 to 145 atoms): 2 s each on one shared H100.", "rev-vdW-DF2 relaxation of a slab in our DFT code, 10 runs (141 to 145 atoms): 106 to 484 s each on 16 vCPUs (AMD EPYC, Intel Xeon).", "rev-vdW-DF2 single point on a slab in our DFT code, with a search for lower electronic states, 3 runs (141 to 145 atoms): 25 to 414 s each on 16 vCPUs (AMD EPYC, Intel Xeon).", "a search for a fragment's poses with the learned potential PET-MAD (91 atoms): 457 s on 16 vCPUs (AMD EPYC).", "a search for a fragment's poses among spectators with the learned potential PET-MAD (145 atoms): 870 s on 16 vCPUs (Intel Xeon).", "r²SCAN+rVV10 single point on a slab in our DFT code, with a search for lower electronic states, 2 runs (141 to 145 atoms): 196 to 207 s each on 16 vCPUs (AMD EPYC).", "optB88-vdW single point on a slab in our DFT code, with a search for lower electronic states, 2 runs (141 to 145 atoms): 76 to 98 s each on 16 vCPUs (AMD EPYC, Intel Xeon).", "RPBE single point on a slab in our DFT code, with a search for lower electronic states, 2 runs (141 to 145 atoms): 61 to 77 s each on 16 vCPUs (AMD EPYC).", "rev-vdW-DF2 force constants of an adsorbate by finite differences in our DFT code (145 atoms): 803 s on 16 vCPUs (Intel Xeon)."]}